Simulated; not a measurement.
{"formula": "Ni8AlB2", "space_group": "C2/m", "property": "relaxed structure and formation energy", "method": {"name": "r²SCAN", "program": "dft", "known_error": "On alloys and other crystals with few anions or none in our tests, it missed measured formation enthalpies by 0.05 eV per atom and volumes by 1.5% on average. Its competing phases and elements may have used any of our builds. Put on one zero, their energies agreed within 0.13 meV per atom in nine of ten, but about one magnetic run in fifty ended in another state."}, "notes": ["A learned potential took the relaxation's first steps, and DFT finished it. No distortion of lower symmetry was looked for, except any that an order of spins or orbitals brings, so the crystal may be unstable against one.", "The hull is built from a list of measured and predicted phases of these elements, in the same method. Most of those were relaxed by a learned potential and then loosely by DFT, which in a few left the potential's cell as it was.", "In our tests the cohesive energies of 22 transition metals missed by 0.4 eV per atom on average, and a compound carries its elements' errors in proportion.", "The states at the Fermi level are averaged over about 0.1 eV.", "A label such as Ni1 counts that element's sites, in the structure's order.", "The formation energy is relative to ferromagnetic fcc Ni, fcc Al and α-rhombohedral B.", "Our list of phases has no other structure of this formula, so none was compared."], "structure": {"cell": {"a": 6.303, "b": 9.264, "c": 3.881, "beta": 105.08}, "sites": [["Ni", "4g", 0, 0.2537, 0], ["Ni", "4i", 0.394, 0, 0.201], ["Ni", "8j", 0.1993, 0.1304, 0.5854], ["Al", "2a", 0, 0, 0], ["B", "4h", 0, 0.316, 0.5]], "relaxed_in": "r²SCAN", "before_relaxation": {"source": "a calculated one from the Alexandria database", "space_group": "C2/m", "cell": {"a": 6.358, "b": 9.356, "c": 3.928, "beta": 105.04}, "sites": [["Ni", "4g", 0, 0.2536, 0], ["Ni", "4i", 0.3939, 0, 0.2015], ["Ni", "8j", 0.1994, 0.1305, 0.5857], ["Al", "2a", 0, 0, 0], ["B", "4h", 0, 0.3157, 0.5]]}}, "values": {"formation_energy_eV_per_atom": -0.247, "energy_above_hull_meV_per_atom": 100, "cohesive_energy_eV_per_atom": 5.08, "band_gap_eV": 0.0, "states_at_fermi_level_per_eV_per_atom": 0.59, "unenhanced_sommerfeld_coefficient_mJ_per_K2_per_mol_of_atoms": 1.38, "density_g_per_cm3": 7.86, "volume_Å3_per_atom": 9.95, "magnetic_order": "none", "dimensions_of_bonding": 3, "is_polar": false, "nearest_neighbours_Å": {"Ni–B": 2.02, "Ni–Al": 2.35}, "neighbours": {"Ni1": "2 B at 2.02 Å (147° apart), 1 Al at 2.35 Å and 8 Ni (2 at 2.40, 2 at 2.55 and 4 at 2.56 Å)", "Ni2": "2 B at 2.07 Å (111° apart), 10 Ni at 2.30 to 2.76 Å and 1 Al at 2.40 Å", "Ni3": "2 B at 2.07 and 2.10 Å (108° apart), 9 Ni at 2.40 to 2.76 Å and 2 Al at 2.58 and 2.59 Å", "Al": "12 Ni at 2.35 to 2.59 Å [cuboctahedron]", "B": "8 Ni (2 at 2.02, 4 at 2.07 and 2 at 2.10 Å) [BNi₈ square antiprism]"}, "shortest_distances_of_other_pairs_Å": {"Al–Al": 3.88}, "lowest_mixture_of_other_formulas": [{"formula": "Ni20Al3B6", "space_group": "Fm-3m", "share_of_atoms": 0.879, "formation_energy_eV_per_atom": -0.395, "structure_is_from": "the Materials Project"}, {"formula": "Ni", "share_of_atoms": 0.121}], "energy_above_that_mixture_meV_per_atom": 100}, "notes_on_the_results": {"notes": ["No lower state came from starting with parallel or opposed spins."]}, "run_times": {"relaxation_and_ground_state": ["The learned potential PET-OMat, first guess at the structure, which DFT may not use (11 atoms): 11 s on 4 vCPUs (Intel Xeon).", "r²SCAN single point, 3 runs (11 atoms): from 18 s (324 k-points, light settings) to 24 s (96 k-points, spin-polarised) on 4 vCPUs (Intel Xeon), summing to 65 s.", "r²SCAN single point, 10 runs: from 5 s to 30 s (both of those: 11 atoms, 324 k-points, spin-polarised, light settings) on 16 vCPUs, summing to 2.8 min.", "r²SCAN relaxation (11 atoms, 360 k-points, 7 steps): 8 s on 16 vCPUs (AMD EPYC).", "r²SCAN single point with band energies (11 atoms, 441 k-points, bands at 610 k-points): 34 s on 16 vCPUs (Intel Xeon).", "Together these used 62 vCPU-minutes."]}}